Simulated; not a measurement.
{"formula": "AgGaGeS4", "space_group": "I-4", "property": "spin–orbit splittings at the band edges", "method": {"name": "r²SCAN with spin–orbit coupling", "program": "dft", "known_error": "In our tests on 11 semiconductors with no atom heavier than tellurium, r²SCAN's split-off energies were typically 5% under the measured ones (in Carrier and Wei, arXiv:cond-mat/0403409), while its gaps are usually too narrow, and its spin splittings have had only one test against measurement (Sakano et al., arXiv:1205.3005)."}, "notes": ["The bands, and so the gap, were made self-consistent with spin–orbit coupling, with no atom moved.", "Coordinates of k are in the reciprocal axes of the conventional cell.", "The remaining notes are on the crystal's structure and ground state.", "r²SCAN puts Cu's and Ag's filled d levels too high, so such a compound's gap is typically 0.6 to 1.1 eV too narrow, and can close."], "caution": "The crystal's structure or ground state is in some doubt; see the notes after the results.", "structure": {"cell": {"a": 5.737, "c": 9.675}, "sites": [["Ag", "2a", 0, 0, 0], ["Ga", "2b", 0, 0, 0.5], ["Ge", "2c", 0, 0.5, 0.25], ["S", "8g", 0.2187, 0.2435, 0.3646]], "relaxed_in": "r²SCAN", "starting_structure": "a calculated one from the Alexandria database"}, "values": {"r²SCAN_gap_without_the_coupling_eV": 2.32, "r²SCAN_gap_with_the_coupling_eV": 2.3, "valence_top_at": "near k = (0.67, 0.08, 0)", "conduction_bottom_at": "Γ", "valence_spin_splitting_meV": 26, "conduction_spin_splitting_meV": 0, "conduction_spin_splitting_coefficient_α_eV_Å": "under 0.05"}, "measured": ["Measured on AgGaGeS4 (Fdd2): band gap 2.83 eV.", "Measured on AgGaGeS4 (Fdd2): band gap 2.8 eV."], "ground_state": {"method": "r²SCAN", "program": "dft", "energy_above_hull_meV_per_atom": 0, "magnetic_order": "none"}, "notes_on_the_results": {"notes": ["Without the coupling, neither edge is a threefold level that lies clear of the other bands, so no split-off energy is given.", "Spins at the valence edge: the band's two branches lie 26 meV apart. The edge is a valley away from the k-points at which time reversal makes them meet, so it has no linear coefficient. Of such points the band comes nearest to the edge at the zone-boundary point k = (0.5, 0.5, 0), 147 meV lower, near which its branches part by 2αk, with α of 0.05 eV Å across [1 1 0] and next to nothing along it.", "Spins at the conduction edge: the band's two branches lie within 1 meV of each other. Near Γ they have no splitting that is linear in k, or one with a coefficient under 0.05 eV Å.", "The remaining notes are on the crystal's structure and ground state.", "Learned potentials relaxed some other structures of this formula and put them higher, and DFT didn't calculate them, so one may still be lower."]}, "run_times": {"this_property": ["r²SCAN+SOC single point with band energies (7 atoms, 4×4×4 k-mesh, with a search for the band edges over many further k-points): 11 s on 16 vCPUs (AMD EPYC)."]}}